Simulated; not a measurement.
{"formula": "Ca2Pd2Pt", "space_group": "C2/c", "property": "electric field gradients and quadrupole couplings", "method": {"name": "r²SCAN", "program": "our DFT code", "known_error": "These runs use's own PAW data, which differ from the ground state's."}, "notes": ["The gradients are for atoms at rest. Vzz is the tensor's principal value of largest size. A coupling is the size of eQVzz/h, for the isotope's tabulated quadrupole moment Q (Stone, IAEA, INDC(NDS)-0833, 2021).", "Spin–orbit coupling is left out, which can move the gradients at and beside Pt. In our tests it moved some heavy elements' by next to nothing, and Bi's in Bi₂Se₃ by over half.", "We haven't compared a gradient at Pt with measurement, so the known error doesn't cover it."], "caution": "Some of these results are doubtful; see the notes after them.", "values": {"sites": {"Ca": {"Vzz_1e21_V_per_m2": 0.99, "asymmetry": 0.81, "isotope": "43Ca", "quadrupole_coupling_size_MHz": 0.981, "highest_NQR_line_MHz": 0.195}, "Pd": {"Vzz_1e21_V_per_m2": 11.1, "asymmetry": 0.41, "isotope": "105Pd", "quadrupole_coupling_size_MHz": 177, "highest_NQR_line_MHz": 51.4}, "Pt": {"Vzz_1e21_V_per_m2": -16.0, "asymmetry": 0.1, "Vzz_axis": "at 14° to its shortest bond (to Pd)"}}}, "structure": {"cell": {"a": 9.455, "b": 5.564, "c": 8.099, "beta": 105.62}, "sites": [["Ca", "8f", 0.151, 0.1366, 0.1516], ["Pd", "8f", 0.1272, 0.3741, 0.4971], ["Pt", "4e", 0, 0.6955, 0.25]], "relaxed_in": "r²SCAN", "starting_structure": "a calculated one from the Alexandria database"}, "ground_state": {"method": "r²SCAN", "program": "our DFT code", "energy_above_hull_meV_per_atom": 55, "magnetic_order": "none"}, "notes_on_the_results": {"notes": ["By Löwdin's projections in our DFT code, Pt's d orbitals hold 9.18 electrons, and dxy + dx²−y² − (dxz + dyz)/2 − dz² is +0.10, with z along the axis of Vzz. These counts move charge from anions to cations, so they compare only between sites with like neighbours, and to about 0.03 electron. A positive imbalance makes Vzz more positive, but uneven p orbitals, which aren't counted, often outweigh it.", "The gradient at Pd and Pt is what is left of large parts that cancel. In our repeats of gradients over 0.3 × 10²¹ V/m² that passed our other checks, our DFT code's and VASP's sizes differed by over a quarter at 3 of 36 sites of Pd.", "At Ca and Pd, a coarser mesh of k-points may change the gradient by up to a quarter, or by 0.04 × 10²¹ V/m² where it is small.", "Where the asymmetry is near 1, Vzz's sign and axis say little.", "The remaining notes are on the crystal's structure and ground state.", "Another structure of this formula, one from Alexandria in space group Immm, lies 23 meV per atom below the crystal."]}, "run_times": {"this_property": ["Our DFT code, r²SCAN single point with electric field gradients (10 atoms, 1,944 k-points): 88 s on 16 vCPUs (Intel Xeon).", "Our DFT code, r²SCAN single point with electric field gradients on a coarser k-mesh as a check (10 atoms, 918 k-points): 2.1 min on 4 vCPUs (Intel Xeon).", "Our DFT code, r²SCAN single point (10 atoms, 486 k-points): 26 s on 16 vCPUs (Intel Xeon).", "Together these used 39 vCPU-minutes."]}}